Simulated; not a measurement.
{"formula": "Mg5CdO6", "space_group": "C2/m", "property": "point defect", "of": {"defect": "interstitial Mg"}, "method": {"name": "r²SCAN supercell at one k-point, searched from several starting structures in PBEsol, corrected for its size, and set against HSE06's band edges", "program": "VASP 6.6.1, with our DFT code for the band edges and the permittivity, and pydefect 0.10.1 for the correction"}, "notes": ["Charges from +2 to 0 were calculated, in a supercell of 96 atoms whose images lie 10.6 Å apart. There, at one mean-value k-point, away from Γ, VASP relaxed seven defect structures with PBEsol, and then, with r²SCAN, the best at each charge that the defect held. A relaxation stops, often at its first step in the second functional, once it is predicted to gain under 4 meV more in the first or 8 meV in the second, and that gain is counted. One that runs out of steps may have up to 50 meV left. The size correction (after Kumagai and Oba) uses a static permittivity of 12.3 to 13.0 by axis.", "Only its likeliest places were calculated, so a lower one may have been missed. Only the nearest neighbours are listed, so longer bonds may be left out. HSE06 often makes so wide a gap too narrow, by a few tenths of an eV or, in the widest, by over 2 eV, so levels may lie further from one edge or both than is given, and one just inside the true gap may be missed. The edges' error also passes into the formation energies of charged states, and of those with a shallow or localised carrier.", "The remaining notes are on the crystal's structure and ground state.", "The gap in r²SCAN is typically 20 to 30% too narrow, by our tests."], "caution": "Some of these results are doubtful; see the notes after them.", "structure": {"cell": {"a": 5.284, "b": 9.145, "c": 5.275, "beta": 109.63}, "sites": [["Mg", "2a", 0, 0, 0], ["Mg", "4g", 0, 0.3331, 0], ["Mg", "4h", 0, 0.1675, 0.5], ["Cd", "2d", 0, 0.5, 0.5], ["O", "4i", 0.2371, 0, 0.7657], ["O", "8j", 0.2373, 0.1761, 0.2434]], "relaxed_in": "r²SCAN", "starting_structure": "a calculated one from the Alexandria database"}, "values": {"host_band_gap_eV": 4.55, "stable_charges": [2, 1], "further_charges_may_be_stable": true, "transition_levels": [{"charges": "+2/+1", "above_valence_band_eV": null, "below_conduction_band_eV": null}], "formation_energy_with_fermi_level_at_valence_band_top_eV": {"+2": 1.97, "+1": null}, "formation_energy_with_fermi_level_in_mid_gap_eV": 6.52, "growth_for_these_energies": {"favours_the_defect": "most", "chemical_potentials_from_elements_at_0_K_eV": {"Mg": -3.43}, "in_equilibrium_with": ["the phases into which the crystal would decompose, in its place", "elemental Cd", "solid CdO from the Materials Project", "solid MgO from the Materials Project"]}, "opposite_growth": {"chemical_potentials_from_elements_at_0_K_eV": {"Mg": -4.85}, "in_equilibrium_with": ["the phases into which the crystal would decompose, in its place", "O₂ gas at 1000 K and 1 bar", "solid MgO from the Materials Project"], "adds_to_formation_energy_eV": 1.41}, "unpaired_electrons": {"+2": 0, "+1": 1}}, "ground_state": {"method": "r²SCAN", "program": "our DFT code", "energy_above_hull_meV_per_atom": 55, "magnetic_order": "none"}, "notes_on_the_results": {"notes": ["Aligned by the mean electrostatic potential, HSE06's valence-band top lies 0.81 eV below r²SCAN's, and its conduction-band bottom 0.11 eV above r²SCAN's, whose gap is 3.63 eV with the supercell's settings. Unless it is said below, a deep level stays put while those edges move, so its depth changes by that edge's shift.", "It isn't known whether the defect can turn negative.", "At a charge of +2, it has 4 O at 1.85 Å. At a charge of +1 the defect has the localised electron. 30% of its orbital is on one Cd, with 27% in all on three O nearby. The Cd's 6 bonds to O, of 2.25 to 2.42 Å, lengthen by between 0.06 and 0.13 Å.", "At a charge of 0 it or the atoms near it can rearrange, but the best such structure that was found misses being stable by 0.64 eV where it comes nearest: it has 4 O at 1.91 to 2.06 Å and 1 Cd at 2.28 Å, and one Cd atom has moved 0.7 Å away from it.", "These energies put the crystal 55 meV per atom above its competing phases of other formulas, so it is taken as level with them, which narrows the chemical potentials' range or fixes them. From its element at 0 K, whatever else that would form, it costs 3.43 eV less.", "The following capture's numbers are only for information, and aren't settled, since the energy of one of its two charges isn't. At a charge of +1 the defect can capture a hole from the valence-band top, which frees 3.92 eV. The atoms then move, by 2.3 amu^½ Å in mass-weighted distance, and give 1.15 eV to phonons, so the emission peaks at 2.76 eV. Of that relaxation, 0.40 eV is the correction for the cell's size, mostly for the ions' polarisation beyond it. The motion and its forces are only those within the cell. By the forces that set off that motion, the phonons' mean energy is 64 meV, and so the Huang–Rhys factor is 18. That makes the band 0.64 eV wide at half its height in the cold, and 0.70 eV at 300 K. The two states' parabolas cross 1.7 eV up, which is the classical barrier to capture without light. Any error in HSE06's gap passes into these energies.", "These further numbers aren't settled. By r²SCAN's own states, at +2, +1 and 0, without the trapped one, the metastable (+1/0) lies 0.07 eV below the conduction-band bottom, and (+2/0) lies 0.01 eV below the conduction-band bottom. A carrier in a wide orbital is counted from its band edge there, and moves with it from r²SCAN to HSE06. The energy of so spread an electron depends on the cell. At its one k-point, the perfect crystal's lowest empty level lies 0.82 eV above the conduction-band bottom.", "At a charge of +1 the electron is loosely trapped. In our tests such ones came out up to 1.1 eV deeper than in HSE06, so that charge's energy and levels aren't settled. Whether a charge more negative than +1 is stable isn't known, since that turns on an energy that this method can't give.", "These numbers aren't settled, and are only for information. With the Fermi level at the valence-band top, the formation energy came out at 5.88 eV at a charge of +1 and 10.41 eV or less at 0. A bound isn't a run's energy, but that of the next charge with a weakly bound carrier added. A localised carrier's energy is from an orbital of the distorted cell without it, and moves with its band edge from r²SCAN to HSE06. Counted from the valence-band top, the runs put the level (+2/+1) at 3.92 eV.", "O₂ is taken as no richer than at 1000 K and 1 bar, and all else is at 0 K. No growth is in equilibrium with so unstable a crystal. Its own atoms' chemical potentials are on average 0.05 eV higher than those that are used, and one element's may be many times that, which would shift the formation energies, but not the levels."], "on_the_method": {"known_error": "This sort of defect wasn't checked systematically, but donors' levels deeper than 0.1 eV were 0.4 eV from measured ones on average, and anion vacancies' 0.6 eV; formation energies were 0.5 eV off for Schottky and Frenkel pairs, nearly all in halides, and a like calculation of neutral oxygen vacancies was 0.8 eV off."}}, "run_times": {"this_property": ["Our DFT code, r²SCAN single point (12 atoms, 100 k-points): 6 s on 4 vCPUs (AMD EPYC).", "Our DFT code, HSE06 single point with band energies (12 atoms, 36 k-points, bands at 1 k-point): 17 s on 16 vCPUs (AMD EPYC).", "Our DFT code, r²SCAN single point with band energies (12 atoms, 180 k-points, bands at 4 k-points): 9 s on 4 vCPUs (AMD EPYC).", "Our DFT code, r²SCAN DFPT Γ-point phonons, permittivity and Born charges with their ground state (12 atoms, 100 k-points, further k-points of its own for the field's response): 24 s on 16 vCPUs (AMD EPYC).", "pydefect, finite-size charge corrections, 13 runs: 2 to 5 s each on 4 vCPUs (AMD EPYC), summing to 40 s.", "Its runs, timed or not, include those on the perfect crystal, and any on an element, but not those behind its hull of competing phases."]}}